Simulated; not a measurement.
{"formula": "Pd3P2S8", "space_group": "P-3m1", "property": "a U for most anions' p and metals' d shells, and the gap", "method": {"name": "ACBN0, starting from the crystal as relaxed in r²SCAN+rVV10", "program": "Octopus 16.4; Quantum ESPRESSO 7.5", "run_in": "PBEsol+U by ACBN0", "as_run": ["Octopus calculated a U, less its J, for each shell below, from its own orbitals and occupations by ACBN0, self-consistently in PBEsol, without spin or spin–orbit coupling and with no atom moved."], "by_quantity": ["band gap: PBEsol with ACBN0's U's"], "in_general": "ACBN0 gives most anions' p shells and most metals' filled or filling d shells a U, from their Hartree–Fock energy, self-consistently in PBEsol without spin–orbit coupling. Its orbitals aren't orthogonalised, which can change gaps by 1 eV. A magnet starts from its ground state's order, and its orbitals' states aren't searched. On 67 crystals, four magnetic, our tests missed measured gaps by 0.5 eV on average, and by up to 2.4. Octopus calculates the U's and the bands, and Quantum ESPRESSO checks the gap with the same U's. Our own scripts read the gaps from them."}, "notes": ["Octopus calculated a U, less its J, for each shell below, from its own orbitals and occupations by ACBN0, self-consistently in PBEsol, without spin or spin–orbit coupling and with no atom moved.", "The band edges were sought on the k-mesh, and at the ground state's own edges and nearest valleys."], "values": {"band_gap_by_ACBN0_in_eV": 1.69, "mean_U_of_the_most_electronegative_anion's_p_shell_by_ACBN0_in_eV": 2.6}, "structure": {"cell": {"a": 6.882, "c": 7.242}, "sites": [["Pd", "3e", 0.5, 0, 0], ["P", "2d", "1/3", "2/3", 0.3333], ["S", "2d", "1/3", "2/3", 0.5972], ["S", "6i", 0.1794, 0.8206, 0.1872]], "relaxed_in": "r²SCAN+rVV10", "starting_structure": "a measured one from the Crystallography Open Database"}, "notes_on_the_results": {"notes": ["Hubbard U: Pd 4d 3.10, P 3p 0.56, S1 3p 2.31 and S2 3p 2.70 eV. No other shell gets one. A state counts towards a U by its share on that shell, so the U is smaller, often by half, where the shell's band mixes with another.", "Band gap: those U's give 1.69 eV (Quantum ESPRESSO, which checks it, gives 1.68 eV). It is indirect, and the least direct one is 1.89 eV. In plain PBEsol, on the same structure, the gap is 1.42 eV."]}, "run_times": {"this_calculation": ["Octopus, PBEsol ACBN0 self-consistent DFT+U ground state with a second run without U (13 atoms, 2×2×2 k-mesh, 42×42×44 real-space grid): 20 min on 16 vCPUs (Intel Xeon)."]}}